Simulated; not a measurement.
{"material": "amorphous Sc₀.₈Ba₀.₂O₁.₄ on InSb", "family": "amorphous insulators on silicon, germanium and other cubic channels", "design": {"channel": "InSb", "host": "Sc", "guest": "Ba", "share": 0.2, "nitrogen": 0}, "what": "one periodic stack of amorphous Sc₀.₈Ba₀.₂O₁.₄ and InSb(001), with two interfaces", "formula": "Ba15In48Sc60O117Sb40", "method": "A stack is periodic, with two abrupt interfaces on InSb(001), and has no native oxide, interlayer, hydrogen or fixed charge. Both of the channel's faces end in In. The insulator has just enough extra anions to take the electrons of the faces' cut bonds. The insulator was melted and quenched between the faces by the learned potential PET-MAD, with every mass set to 25 u, under restraints that keep the channel whole, its back bonds free of anions, the anions apart and the film unpolarised. Then r²SCAN relaxed it for up to about eight steps at one k-point, with the channel's inner planes held, and lined up the two sides by the potentials at their atoms. The insulator's edges are medians over 6 cells of the glass alone, which PET-MAD quenched and r²SCAN relaxed. They are from PBE0 with 1/ε∞ of exact exchange, in one snapshot of PET-MAD's zero-point and 300 K vibrations. The channel's edges are HSE06's at r²SCAN's lattice, with the valence edge raised as spin–orbit coupling raises r²SCAN's. The code is our DFT code, but for the channel's lattice and spin–orbit shift and the glass's ε∞, which are VASP's.", "check_against_measurements": {"summary": "This method failed its check, against internal photoemission from one group on 12 channels and photoemission from seven groups on silicon. Between channels, a change in the insulator's conduction edge over the channel's valence edge was 0.68 eV off (root mean square), where 0.5 was allowed and predicting no change gives 0.70. A change of insulator was 0.69 eV off for electrons, against 0.64, and 0.87 for holes, against 0.92. Without silica, both were about twice as far off as predicting no change. Against internal photoemission, the conduction edges of insulators other than silica lay 0.5 eV too low on silicon, on average, and 0.5 eV too high on germanium. Barriers for holes were 0.7 eV too high on average, and Al₂O₃'s and HfO₂'s on silicon 0.9 to 2.3 eV too high. Nine of the alloy channels weren't compared, SiGe among them. The channel's gap, which the barrier for electrons subtracts, is unchecked, as are the density, the permittivity and the bonds.", "properties": {}}, "caveats": ["The potential feels no long-range field, and it sets where the ions near the interface end up, and so the interface's dipole. Melting eight pairs again in r²SCAN moved their mean barriers by up to 0.7 eV, and the standard errors leave that out.", "A stack has a gap if r²SCAN gives it over 0.3 eV at its one k-point. The others are averaged in, and the mean is unsound if they are the majority.", "By our own rule, a cell is partly crystallised if its cations' strongest Bragg peak is over half a perfect crystal's. Glassy ones have 0.15 to 0.4 of it, and some lie between.", "The hybrid's gaps of these glasses can miss those of real films by about 2 eV either way. Silica's is 9.9 eV against a measured 8.9 (Afanas'ev and Stesmans, 2000)."], "caution": "Some of these results are doubtful; see the notes after them.", "this_stack": {"electron_barrier_ev": 3.524, "hole_barrier_ev": 2.067, "r2scan_gap_at_one_k_point_ev": 0.932}, "mean_of_all_stacks": {"electron_barrier_ev": 3.258, "hole_barrier_ev": 2.333, "percent_with_a_gap": 80.0}, "partly_crystallised": false, "strongest_bragg_peak_of_the_cations": 0.125, "mean_atom_of_the_channel_faces": {"bonds_to_insulator_anions": 2.125, "bonds_to_insulator_cations": 0.125, "bonds_along_the_face": 0.0, "share_with_under_four_bonds": 0.125}, "largest_force_left_ev_angstrom": 0.132, "quench_ps": 13.8, "structure_from_learned_potential": {"lattice_angstrom": [[13.113, 0.0, 0.0], [0.0, 13.113, 0.0], [0.0, 0.0, 37.319]], "sites_fractional": [["In", 0.0287, 0.0418, 0.4365], ["In", 0.2522, 0.2354, 0.4447], ["In", 0.0353, 0.5161, 0.4538], ["In", 0.2135, 0.7258, 0.4287], ["In", 0.51, 0.0252, 0.4366], ["In", 0.7211, 0.2253, 0.426], ["In", 0.4436, 0.4484, 0.4561], ["In", 0.7482, 0.7375, 0.4277], ["Sb", 0.1294, 0.3784, 0.4015], ["Sb", 0.3745, 0.1322, 0.3932], ["Sb", 0.1179, 0.885, 0.393], ["Sb", 0.3795, 0.6121, 0.4027], ["Sb", 0.6046, 0.3872, 0.3987], ["Sb", 0.8786, 0.1236, 0.3916], ["Sb", 0.6197, 0.878, 0.3952], ["Sb", 0.8921, 0.6101, 0.3974], ["In", 0.0079, 0.2609, 0.3526], ["In", 0.2529, 0.002, 0.3504], ["In", 0.9959, 0.7473, 0.3508], ["In", 0.2487, 0.4986, 0.3535], ["In", 0.5025, 0.2558, 0.3506], ["In", 0.7494, 0.9964, 0.3502], ["In", 0.4958, 0.7444, 0.3525], ["In", 0.7479, 0.4992, 0.353], ["Sb", 0.125, 0.125, 0.3075], ["Sb", 0.375, 0.375, 0.3075], ["Sb", 0.125, 0.625, 0.3075], ["Sb", 0.375, 0.875, 0.3075], ["Sb", 0.625, 0.125, 0.3075], ["Sb", 0.875, 0.375, 0.3075], ["Sb", 0.625, 0.625, 0.3075], ["Sb", 0.875, 0.875, 0.3075], ["In", 0.0, 0.0, 0.2635], ["In", 0.25, 0.25, 0.2635], ["In", 0.0, 0.5, 0.2635], ["In", 0.25, 0.75, 0.2635], ["In", 0.5, 0.0, 0.2635], ["In", 0.75, 0.25, 0.2635], ["In", 0.5, 0.5, 0.2635], ["In", 0.75, 0.75, 0.2635], ["Sb", 0.125, 0.375, 0.2196], ["Sb", 0.375, 0.125, 0.2196], ["Sb", 0.125, 0.875, 0.2196], ["Sb", 0.375, 0.625, 0.2196], ["Sb", 0.625, 0.375, 0.2196], ["Sb", 0.875, 0.125, 0.2196], ["Sb", 0.625, 0.875, 0.2196], ["Sb", 0.875, 0.625, 0.2196], ["In", 0.0, 0.25, 0.1757], ["In", 0.25, 0.0, 0.1757], ["In", 0.0, 0.75, 0.1757], ["In", 0.25, 0.5, 0.1757], ["In", 0.5, 0.25, 0.1757], ["In", 0.75, 0.0, 0.1757], ["In", 0.5, 0.75, 0.1757], ["In", 0.75, 0.5, 0.1757], ["Sb", 0.125, 0.125, 0.1318], ["Sb", 0.375, 0.375, 0.1318], ["Sb", 0.125, 0.625, 0.1318], ["Sb", 0.375, 0.875, 0.1318], ["Sb", 0.625, 0.125, 0.1318], ["Sb", 0.875, 0.375, 0.1318], ["Sb", 0.625, 0.625, 0.1318], ["Sb", 0.875, 0.875, 0.1318], ["In", 0.0033, 1.0, 0.0848], ["In", 0.2463, 0.2518, 0.0867], ["In", 0.9999, 0.5006, 0.0862], ["In", 0.2483, 0.7497, 0.0864], ["In", 0.4995, 0.0036, 0.0894], ["In", 0.7544, 0.2452, 0.0865], ["In", 0.5005, 0.5017, 0.0872], ["In", 0.7538, 0.742, 0.087], ["Sb", 0.1369, 0.3892, 0.0407], ["Sb", 0.3702, 0.1166, 0.0435], ["Sb", 0.13, 0.8734, 0.0391], ["Sb", 0.3681, 0.6175, 0.041], ["Sb", 0.6318, 0.3792, 0.0441], ["Sb", 0.8782, 0.1266, 0.0375], ["Sb", 0.6239, 0.8762, 0.0473], ["Sb", 0.8643, 0.6098, 0.0388], ["In", 0.9878, 0.292, 0.9996], ["In", 0.2755, 0.9788, 0.9941], ["In", 0.9893, 0.7459, 0.0011], ["In", 0.2806, 0.482, 0.9883], ["In", 0.4856, 0.2633, 0.008], ["In", 0.777, 0.9527, 0.0014], ["In", 0.4689, 0.7777, 0.0071], ["In", 0.7522, 0.4743, 0.9879], ["O", 0.0849, 0.0444, 0.7899], ["O", 0.5896, 0.9189, 0.7146], ["Ba", 0.7199, 0.105, 0.7199], ["O", 0.575, 0.4835, 0.8409], ["Ba", 0.8406, 0.0427, 0.5929], ["O", 0.6809, 0.3015, 0.5392], ["O", 0.7182, 0.7018, 0.479], ["O", 0.6585, 0.7368, 0.9014], ["O", 0.5679, 0.749, 0.9649], ["O", 0.6139, 0.8082, 0.5617], ["O", 0.0568, 0.5232, 0.675], ["O", 0.4433, 0.3422, 0.8087], ["O", 0.0117, 0.6955, 0.9499], ["Sc", 0.3844, 0.8437, 0.9187], ["Sc", 0.6172, 0.2065, 0.5019], ["O", 0.3107, 0.1468, 0.492], ["O", 0.2553, 0.9018, 0.766], ["Sc", 0.9605, 0.3588, 0.9178], ["Sc", 0.6249, 0.859, 0.9313], ["Sc", 0.4282, 0.55, 0.5528], ["Sc", 0.7583, 0.5273, 0.5805], ["Sc", 0.3281, 0.6664, 0.6107], ["Sc", 0.4932, 0.847, 0.593], ["O", 0.9066, 0.3626, 0.826], ["O", 0.4485, 0.9858, 0.6195], ["Sc", 0.0517, 0.8619, 0.5148], ["O", 0.9169, 0.2205, 0.6108], ["Sc", 0.2679, 0.4361, 0.6032], ["Sc", 0.0481, 0.5481, 0.6209], ["Sc", 0.6057, 0.4379, 0.5203], ["O", 0.4003, 0.8996, 0.551], ["O", 0.018, 0.7006, 0.6193], ["O", 0.9549, 0.4184, 0.7408], ["Sc", 0.4436, 0.4163, 0.8533], ["Sc", 0.3021, 0.7777, 0.7937], ["O", 0.808, 0.6674, 0.5611], ["Sc", 0.3224, 0.5966, 0.9052], ["Sc", 0.166, 0.6352, 0.5203], ["Sc", 0.8087, 0.5929, 0.7708], ["O", 0.1971, 0.4307, 0.7243], ["O", 0.9163, 0.4906, 0.5896], ["O", 0.2787, 0.5461, 0.5405], ["Ba", 0.288, 0.0977, 0.8003], ["Ba", 0.4485, 0.1277, 0.9169], ["O", 0.7015, 0.2882, 0.8118], ["O", 0.5389, 0.1104, 0.6771], ["Sc", 0.5476, 0.4656, 0.6227], ["Ba", 0.379, 0.3113, 0.7416], ["O", 0.5554, 0.3923, 0.7438], ["O", 0.7009, 0.6896, 0.7808], ["O", 0.3327, 0.9772, 0.6931], ["O", 0.1598, 0.257, 0.5278], ["Sc", 0.9546, 0.988, 0.6821], ["O", 0.0561, 0.2817, 0.9503], ["Sc", 0.3871, 0.0259, 0.5184], ["O", 0.8444, 0.9062, 0.7132], ["O", 0.7425, 0.0173, 0.6581], ["Sc", 0.466, 0.0281, 0.7134], ["Sc", 0.0118, 0.4595, 0.8433], ["Sc", 0.0667, 0.1381, 0.7453], ["O", 0.1151, 0.4842, 0.5019], ["O", 0.5691, 0.4804, 0.5672], ["O", 0.0471, 0.8772, 0.5692], ["O", 0.5628, 0.2464, 0.958], ["Sc", 0.0663, 0.622, 0.9091], ["O", 0.763, 0.2889, 0.7317], ["O", 0.3652, 0.8578, 0.9739], ["O", 0.9635, 0.8151, 0.7931], ["Sc", 0.9486, 0.7426, 0.5708], ["O", 0.2173, 0.9424, 0.6125], ["O", 0.453, 0.3264, 0.8969], ["Ba", 0.0048, 0.1917, 0.8376], ["Sc", 0.0058, 0.4761, 0.5426], ["O", 0.4548, 0.9495, 0.48], ["Sc", 0.0578, 0.2588, 0.5705], ["O", 0.9321, 0.6541, 0.7322], ["Ba", 0.2197, 0.3111, 0.9122], ["Sc", 0.2003, 0.034, 0.9034], ["O", 0.1776, 0.2268, 0.7649], ["O", 0.2305, 0.1448, 0.8713], ["O", 0.9137, 0.5082, 0.493], ["O", 0.4486, 0.7639, 0.7934], ["O", 0.125, 0.6495, 0.464], ["O", 0.0713, 0.2655, 0.6993], ["Sc", 0.0053, 0.6966, 0.8262], ["Sc", 0.1403, 0.1134, 0.5102], ["Sc", 0.0272, 0.1895, 0.6476], ["O", 0.7453, 0.4978, 0.5254], ["Sc", 0.5959, 0.3841, 0.7953], ["O", 0.6211, 0.1261, 0.4552], ["Sc", 0.0986, 0.8948, 0.7873], ["Sc", 0.6817, 0.4182, 0.718], ["Sc", 0.0992, 0.3629, 0.7565], ["O", 0.1201, 0.1564, 0.4563], ["Sc", 0.2523, 0.8654, 0.5597], ["Sc", 0.5643, 0.6368, 0.9295], ["O", 0.278, 0.0685, 0.9484], ["O", 0.6229, 0.8747, 0.6286], ["O", 0.1292, 0.415, 0.5712], ["Sc", 0.8249, 0.3668, 0.5107], ["O", 0.0765, 0.9473, 0.8975], ["Sc", 0.394, 0.2611, 0.5158], ["O", 0.043, 0.9873, 0.4873], ["O", 0.6453, 0.4944, 0.9451], ["O", 0.9627, 0.5055, 0.8971], ["O", 0.8703, 0.59, 0.6523], ["O", 0.4371, 0.7105, 0.9016], ["O", 0.7342, 0.4589, 0.7777], ["O", 0.8485, 0.8184, 0.607], ["O", 0.0334, 0.1129, 0.5514], ["Sc", 0.897, 0.7438, 0.6517], ["O", 0.5057, 0.934, 0.9139], ["O", 0.0886, 0.021, 0.7091], ["O", 0.8577, 0.3858, 0.6758], ["O", 0.0898, 0.8227, 0.7389], ["Sc", 0.8227, 0.3304, 0.7832], ["O", 0.3922, 0.3671, 0.9777], ["O", 0.4906, 0.1449, 0.5285], ["O", 0.4254, 0.1195, 0.7511], ["Sc", 0.596, 0.0367, 0.6344], ["O", 0.2832, 0.913, 0.8875], ["O", 0.9354, 0.763, 0.5145], ["Ba", 0.909, 0.8562, 0.9181], ["O", 0.2695, 0.3482, 0.6457], ["O", 0.2239, 0.0115, 0.5407], ["O", 0.9508, 0.2238, 0.7654], ["O", 0.2041, 0.5586, 0.6251], ["O", 0.5232, 0.3245, 0.4915], ["O", 0.4244, 0.6931, 0.5664], ["Sc", 0.6479, 0.275, 0.5919], ["O", 0.2167, 0.7517, 0.5937], ["O", 0.8954, 0.8647, 0.9855], ["Sc", 0.1089, 0.0352, 0.5894], ["O", 0.6585, 0.1274, 0.5978], ["O", 0.6101, 0.4832, 0.6721], ["O", 0.4473, 0.5317, 0.9297], ["O", 0.5239, 0.3179, 0.6168], ["Sc", 0.8294, 0.6436, 0.5083], ["Sc", 0.1437, 0.3863, 0.6746], ["Sc", 0.1976, 0.9148, 0.7134], ["Sc", 0.9109, 0.285, 0.7123], ["Sc", 0.939, 0.8015, 0.739], ["O", 0.8435, 0.278, 0.9012], ["Sc", 0.8855, 0.3661, 0.6237], ["O", 0.0627, 0.3402, 0.876], ["O", 0.8628, 0.367, 0.9721], ["O", 0.7574, 0.276, 0.4766], ["O", 0.047, 0.6229, 0.5532], ["Ba", 0.5264, 0.7696, 0.5052], ["O", 0.1896, 0.7905, 0.5164], ["O", 0.0112, 0.7423, 0.877], ["Sc", 0.1529, 0.8227, 0.8784], ["O", 0.3259, 0.5175, 0.8577], ["O", 0.1419, 0.1743, 0.6099], ["O", 0.25, 0.6419, 0.78], ["O", 0.0419, 0.3562, 0.6331], ["O", 0.2157, 0.8137, 0.672], ["O", 0.1275, 0.4273, 0.8042], ["Sc", 0.1172, 0.8216, 0.6297], ["O", 0.0067, 0.0308, 0.6325], ["Ba", 0.5819, 0.6896, 0.8364], ["O", 0.7623, 0.5512, 0.7163], ["Sc", 0.2201, 0.3977, 0.5251], ["Ba", 0.7577, 0.4249, 0.8656], ["O", 0.345, 0.3468, 0.5573], ["O", 0.2119, 0.7055, 0.9053], ["O", 0.0006, 0.8386, 0.6708], ["O", 0.7409, 0.742, 0.6687], ["O", 0.4034, 0.5209, 0.6084], ["Ba", 0.7542, 0.1955, 0.9495], ["O", 0.7343, 0.3935, 0.6084], ["O", 0.4093, 0.7781, 0.6334], ["O", 0.319, 0.36, 0.4773], ["O", 0.7253, 0.9669, 0.9477], ["Sc", 0.7217, 0.5911, 0.6648], ["Sc", 0.3343, 0.9065, 0.646], ["O", 0.2233, 0.5118, 0.9375], ["Ba", 0.1613, 0.6395, 0.7153], ["O", 0.167, 0.8072, 0.8253], ["O", 0.4946, 0.5356, 0.5006], ["Sc", 0.7048, 0.7617, 0.5998], ["Sc", 0.2206, 0.5393, 0.8177], ["O", 0.1086, 0.5885, 0.8478], ["O", 0.9153, 0.1389, 0.6912], ["O", 0.9415, 0.3322, 0.5398], ["Sc", 0.5067, 0.3947, 0.9406], ["O", 0.6667, 0.6102, 0.6134], ["Sc", 0.7052, 0.8862, 0.6799], ["Ba", 0.5619, 0.7345, 0.739], ["O", 0.9098, 0.5861, 0.8158], ["Sc", 0.9178, 0.5193, 0.7001], ["Ba", 0.3677, 0.1936, 0.6204]]}, "structure_after_r2scan": {"lattice_angstrom": [[13.113, 0.0, 0.0], [0.0, 13.113, 0.0], [0.0, 0.0, 37.319]], "sites_fractional": [["In", 0.0323, 0.0328, 0.4372], ["In", 0.2555, 0.2294, 0.4469], ["In", 0.0393, 0.5124, 0.4554], ["In", 0.2167, 0.7287, 0.4332], ["In", 0.5168, 0.0191, 0.4378], ["In", 0.721, 0.225, 0.4268], ["In", 0.4495, 0.4415, 0.4584], ["In", 0.7503, 0.7337, 0.4291], ["Sb", 0.1302, 0.374, 0.4032], ["Sb", 0.3787, 0.1286, 0.3948], ["Sb", 0.1225, 0.8808, 0.3928], ["Sb", 0.3776, 0.6101, 0.4043], ["Sb", 0.6043, 0.3851, 0.3984], ["Sb", 0.8793, 0.1213, 0.3933], ["Sb", 0.623, 0.8737, 0.3946], ["Sb", 0.894, 0.6083, 0.3975], ["In", 0.0066, 0.2592, 0.3537], ["In", 0.2552, 0.0032, 0.351], ["In", 0.9955, 0.7467, 0.3512], ["In", 0.2462, 0.4971, 0.3549], ["In", 0.5007, 0.2536, 0.3509], ["In", 0.7507, 0.997, 0.3507], ["In", 0.4929, 0.7412, 0.3536], ["In", 0.7482, 0.4996, 0.3535], ["Sb", 0.125, 0.125, 0.3075], ["Sb", 0.375, 0.375, 0.3075], ["Sb", 0.125, 0.625, 0.3075], ["Sb", 0.375, 0.875, 0.3075], ["Sb", 0.625, 0.125, 0.3075], ["Sb", 0.875, 0.375, 0.3075], ["Sb", 0.625, 0.625, 0.3075], ["Sb", 0.875, 0.875, 0.3075], ["In", 0.0, 0.0, 0.2635], ["In", 0.25, 0.25, 0.2635], ["In", 0.0, 0.5, 0.2635], ["In", 0.25, 0.75, 0.2635], ["In", 0.5, 0.0, 0.2635], ["In", 0.75, 0.25, 0.2635], ["In", 0.5, 0.5, 0.2635], ["In", 0.75, 0.75, 0.2635], ["Sb", 0.125, 0.375, 0.2196], ["Sb", 0.375, 0.125, 0.2196], ["Sb", 0.125, 0.875, 0.2196], ["Sb", 0.375, 0.625, 0.2196], ["Sb", 0.625, 0.375, 0.2196], ["Sb", 0.875, 0.125, 0.2196], ["Sb", 0.625, 0.875, 0.2196], ["Sb", 0.875, 0.625, 0.2196], ["In", 0.0, 0.25, 0.1757], ["In", 0.25, 0.0, 0.1757], ["In", 0.0, 0.75, 0.1757], ["In", 0.25, 0.5, 0.1757], ["In", 0.5, 0.25, 0.1757], ["In", 0.75, 0.0, 0.1757], ["In", 0.5, 0.75, 0.1757], ["In", 0.75, 0.5, 0.1757], ["Sb", 0.125, 0.125, 0.1318], ["Sb", 0.375, 0.375, 0.1318], ["Sb", 0.125, 0.625, 0.1318], ["Sb", 0.375, 0.875, 0.1318], ["Sb", 0.625, 0.125, 0.1318], ["Sb", 0.875, 0.375, 0.1318], ["Sb", 0.625, 0.625, 0.1318], ["Sb", 0.875, 0.875, 0.1318], ["In", 0.0036, 0.9993, 0.0852], ["In", 0.2403, 0.2578, 0.0864], ["In", 0.0017, 0.4984, 0.0858], ["In", 0.2458, 0.7518, 0.0868], ["In", 0.4988, 0.0047, 0.0897], ["In", 0.7542, 0.2445, 0.0868], ["In", 0.4998, 0.5022, 0.0876], ["In", 0.7516, 0.7439, 0.0867], ["Sb", 0.1431, 0.3991, 0.0392], ["Sb", 0.3659, 0.1172, 0.0453], ["Sb", 0.1306, 0.8753, 0.0391], ["Sb", 0.3697, 0.6219, 0.0417], ["Sb", 0.6281, 0.3765, 0.0452], ["Sb", 0.879, 0.1252, 0.0388], ["Sb", 0.6268, 0.8827, 0.0471], ["Sb", 0.8616, 0.6083, 0.0399], ["In", 0.9887, 0.2913, 0.0033], ["In", 0.2786, 0.9805, 0.9944], ["In", 0.9917, 0.7426, 0.0033], ["In", 0.3066, 0.4997, 0.9824], ["In", 0.4824, 0.259, 0.0087], ["In", 0.7823, 0.9543, 0.0005], ["In", 0.4711, 0.7839, 0.0086], ["In", 0.7506, 0.4696, 0.9902], ["O", 0.1074, 0.0404, 0.7888], ["O", 0.6055, 0.9206, 0.7153], ["Ba", 0.74, 0.0975, 0.7219], ["O", 0.5851, 0.4699, 0.8439], ["Ba", 0.8532, 0.039, 0.5963], ["O", 0.6855, 0.2975, 0.5401], ["O", 0.7228, 0.6986, 0.4804], ["O", 0.6682, 0.7264, 0.9057], ["O", 0.5673, 0.7486, 0.9665], ["O", 0.6208, 0.7992, 0.5633], ["O", 0.0699, 0.5306, 0.682], ["O", 0.4582, 0.3299, 0.8084], ["O", 0.0278, 0.6946, 0.9532], ["Sc", 0.3861, 0.829, 0.9192], ["Sc", 0.6215, 0.2031, 0.5032], ["O", 0.3154, 0.1387, 0.4928], ["O", 0.2671, 0.8869, 0.7664], ["Sc", 0.9678, 0.3595, 0.9208], ["Sc", 0.6308, 0.8536, 0.9322], ["Sc", 0.4332, 0.5418, 0.5541], ["Sc", 0.7644, 0.522, 0.5818], ["Sc", 0.3354, 0.656, 0.6124], ["Sc", 0.5004, 0.8375, 0.5943], ["O", 0.9269, 0.3558, 0.8298], ["O", 0.4585, 0.9751, 0.62], ["Sc", 0.0575, 0.8553, 0.5167], ["O", 0.9339, 0.2251, 0.6127], ["Sc", 0.2729, 0.424, 0.605], ["Sc", 0.0524, 0.5398, 0.6276], ["Sc", 0.6128, 0.4337, 0.5221], ["O", 0.4081, 0.8907, 0.5516], ["O", 0.0261, 0.6938, 0.6208], ["O", 0.9713, 0.4166, 0.7435], ["Sc", 0.453, 0.4038, 0.8526], ["Sc", 0.3162, 0.7717, 0.7969], ["O", 0.8146, 0.6626, 0.563], ["Sc", 0.334, 0.5944, 0.9042], ["Sc", 0.1717, 0.6289, 0.5214], ["Sc", 0.8237, 0.5853, 0.7761], ["O", 0.2141, 0.4313, 0.7283], ["O", 0.9222, 0.4876, 0.5918], ["O", 0.2842, 0.5386, 0.5408], ["Ba", 0.3091, 0.0934, 0.8002], ["Ba", 0.4543, 0.1159, 0.9161], ["O", 0.7161, 0.2705, 0.813], ["O", 0.5394, 0.109, 0.6748], ["Sc", 0.5587, 0.4611, 0.6239], ["Ba", 0.3981, 0.3091, 0.741], ["O", 0.5799, 0.382, 0.7458], ["O", 0.7198, 0.6864, 0.7865], ["O", 0.3471, 0.9684, 0.6945], ["O", 0.1601, 0.2505, 0.5249], ["Sc", 0.9765, 0.9852, 0.6846], ["O", 0.0535, 0.2729, 0.9541], ["Sc", 0.3932, 0.0187, 0.5197], ["O", 0.8598, 0.9064, 0.7154], ["O", 0.7503, 0.0158, 0.659], ["Sc", 0.4797, 0.0245, 0.7131], ["Sc", 0.0281, 0.4559, 0.8474], ["Sc", 0.0879, 0.1377, 0.7449], ["O", 0.1196, 0.4801, 0.503], ["O", 0.5805, 0.4813, 0.5689], ["O", 0.0576, 0.8689, 0.5711], ["O", 0.5605, 0.2441, 0.9593], ["Sc", 0.0837, 0.6132, 0.9138], ["O", 0.7828, 0.2813, 0.7361], ["O", 0.368, 0.86, 0.9744], ["O", 0.9793, 0.812, 0.7985], ["Sc", 0.956, 0.7365, 0.5729], ["O", 0.2271, 0.9345, 0.6132], ["O", 0.4502, 0.3266, 0.8993], ["Ba", 0.0514, 0.1973, 0.8357], ["Sc", 0.0124, 0.472, 0.5456], ["O", 0.4603, 0.9435, 0.4807], ["Sc", 0.0604, 0.2505, 0.5683], ["O", 0.9394, 0.6516, 0.7383], ["Ba", 0.2269, 0.3028, 0.9206], ["Sc", 0.2078, 0.0349, 0.9047], ["O", 0.1971, 0.225, 0.7673], ["O", 0.2385, 0.1468, 0.8729], ["O", 0.9174, 0.505, 0.4931], ["O", 0.4636, 0.7574, 0.7963], ["O", 0.1234, 0.6475, 0.465], ["O", 0.0888, 0.2659, 0.7016], ["Sc", 0.0256, 0.6925, 0.8306], ["Sc", 0.1473, 0.1034, 0.5103], ["Sc", 0.043, 0.1903, 0.649], ["O", 0.7521, 0.4946, 0.5266], ["Sc", 0.6151, 0.3715, 0.7976], ["O", 0.6255, 0.1229, 0.4559], ["Sc", 0.114, 0.8909, 0.7889], ["Sc", 0.7006, 0.4056, 0.7163], ["Sc", 0.1145, 0.3593, 0.759], ["O", 0.1249, 0.1466, 0.4557], ["Sc", 0.2599, 0.8572, 0.5604], ["Sc", 0.5691, 0.6326, 0.9332], ["O", 0.2809, 0.0751, 0.9501], ["O", 0.6343, 0.8665, 0.6307], ["O", 0.1337, 0.4034, 0.5717], ["Sc", 0.8319, 0.3675, 0.5098], ["O", 0.087, 0.9459, 0.8994], ["Sc", 0.398, 0.2537, 0.5171], ["O", 0.0496, 0.9796, 0.488], ["O", 0.6425, 0.4896, 0.9477], ["O", 0.9762, 0.5071, 0.9014], ["O", 0.8847, 0.5842, 0.6565], ["O", 0.4544, 0.6968, 0.9009], ["O", 0.7558, 0.453, 0.7891], ["O", 0.8562, 0.8129, 0.6095], ["O", 0.0409, 0.1029, 0.5525], ["Sc", 0.9089, 0.7411, 0.6538], ["O", 0.5095, 0.9224, 0.9143], ["O", 0.1124, 0.0243, 0.7078], ["O", 0.8595, 0.3843, 0.6803], ["O", 0.0887, 0.8303, 0.7395], ["Sc", 0.8394, 0.3196, 0.7881], ["O", 0.388, 0.36, 0.9782], ["O", 0.496, 0.139, 0.5291], ["O", 0.4396, 0.1153, 0.7511], ["Sc", 0.6051, 0.0291, 0.6347], ["O", 0.2962, 0.919, 0.8897], ["O", 0.9387, 0.7609, 0.5166], ["Ba", 0.9209, 0.8499, 0.9193], ["O", 0.2795, 0.3411, 0.649], ["O", 0.2318, 0.0047, 0.5417], ["O", 0.9767, 0.2254, 0.7672], ["O", 0.2101, 0.5461, 0.6279], ["O", 0.527, 0.3203, 0.4928], ["O", 0.4303, 0.6844, 0.5681], ["Sc", 0.659, 0.269, 0.593], ["O", 0.2262, 0.7419, 0.5938], ["O", 0.8971, 0.8596, 0.9867], ["Sc", 0.1223, 0.0333, 0.5914], ["O", 0.6682, 0.1207, 0.5982], ["O", 0.6249, 0.4746, 0.6733], ["O", 0.4361, 0.5341, 0.9417], ["O", 0.5348, 0.3138, 0.6171], ["Sc", 0.8353, 0.6406, 0.51], ["Sc", 0.1597, 0.3915, 0.6785], ["Sc", 0.211, 0.9101, 0.7144], ["Sc", 0.9265, 0.2838, 0.7151], ["Sc", 0.9418, 0.7999, 0.7456], ["O", 0.8428, 0.2946, 0.9044], ["Sc", 0.8931, 0.3673, 0.6273], ["O", 0.077, 0.3411, 0.8818], ["O", 0.8653, 0.3674, 0.976], ["O", 0.7571, 0.2783, 0.4766], ["O", 0.0519, 0.6197, 0.553], ["Ba", 0.5303, 0.7627, 0.5071], ["O", 0.1965, 0.7845, 0.5159], ["O", 0.0329, 0.7376, 0.8812], ["Sc", 0.1679, 0.8233, 0.8811], ["O", 0.3461, 0.516, 0.857], ["O", 0.1502, 0.1767, 0.6093], ["O", 0.2583, 0.6386, 0.7834], ["O", 0.0477, 0.3742, 0.6394], ["O", 0.2259, 0.8074, 0.6734], ["O", 0.1397, 0.4193, 0.8082], ["Sc", 0.1274, 0.8135, 0.6298], ["O", 0.0204, 0.0353, 0.6345], ["Ba", 0.5886, 0.6776, 0.8403], ["O", 0.7714, 0.5425, 0.7215], ["Sc", 0.2241, 0.3911, 0.5258], ["Ba", 0.7769, 0.4425, 0.8649], ["O", 0.3486, 0.3396, 0.5579], ["O", 0.2481, 0.7207, 0.9092], ["O", 0.0134, 0.8409, 0.6682], ["O", 0.7555, 0.7361, 0.6743], ["O", 0.4096, 0.5103, 0.6092], ["Ba", 0.7569, 0.2014, 0.9489], ["O", 0.7426, 0.3884, 0.6103], ["O", 0.4171, 0.7682, 0.6348], ["O", 0.3236, 0.3536, 0.478], ["O", 0.7311, 0.9639, 0.9474], ["Sc", 0.7353, 0.5861, 0.6683], ["Sc", 0.3443, 0.8978, 0.6473], ["O", 0.2191, 0.5201, 0.9353], ["Ba", 0.1758, 0.6434, 0.7189], ["O", 0.1827, 0.8045, 0.8283], ["O", 0.5001, 0.5298, 0.5018], ["Sc", 0.714, 0.7546, 0.6008], ["Sc", 0.2347, 0.5317, 0.8196], ["O", 0.1305, 0.5837, 0.8528], ["O", 0.9337, 0.1366, 0.6944], ["O", 0.9452, 0.3294, 0.5398], ["Sc", 0.507, 0.3899, 0.9424], ["O", 0.6798, 0.6053, 0.617], ["Sc", 0.7175, 0.8827, 0.6801], ["Ba", 0.5868, 0.7372, 0.7436], ["O", 0.9291, 0.5812, 0.8216], ["Sc", 0.9298, 0.5191, 0.7054], ["Ba", 0.3871, 0.1865, 0.6262]]}, "definitions": "The barrier for holes is the channel's valence edge less the insulator's, and that for electrons is the insulator's conduction edge less the channel's. By our own rule, the glass's valence edge passes over one filled level for every 20 anions, which in oxides usually puts it 0.2 to 0.7 eV under the highest, and with nitrogen can put it further. Its conduction edge passes over up to as many empty levels that are spread over fewer than ten atoms.", "notes_on_the_results": {"caveats": ["The channel has next to no gap in this calculation, and any that the real one has would lower the barrier for electrons."]}, "run_times": ["r²SCAN and HSE06 on the channel's crystal in our DFT code (8 atoms): 59 s on 16 vCPUs (AMD EPYC).", "melt, quench and vibrations of the glass with PET-MAD, 6 runs (108 atoms): 1,109 to 1,247 s each on 4 vCPUs (Intel Xeon).", "r²SCAN relaxation of the glass in our DFT code, 6 runs (108 atoms): 198 to 375 s each on 16 vCPUs (AMD EPYC, Intel Xeon).", "levels of the glass in our DFT code, once with HSE06 and twice with dielectric-dependent PBE0, 6 runs (108 atoms): 497 to 1,147 s each on 16 vCPUs (Intel Xeon).", "melt and quench of the insulator on the channel with PET-MAD, 10 runs (280 atoms): 749 to 1,735 s each on 16 vCPUs (AMD EPYC, Intel Xeon).", "r²SCAN relaxation of the stack in our DFT code, 10 runs (280 atoms): 552 to 1,532 s each on 16 vCPUs (AMD EPYC, Intel Xeon)."]}